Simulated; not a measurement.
{"formula": "PdSn4", "space_group": "Ccce", "property": "Bader charges", "method": {"name": "r²SCAN, with Bader's analysis of the density", "program": "our DFT code", "known_error": "In our tests on over 100 crystals, our DFT code's and VASP's mean charges of an element differed by 0.01 e in the median, and by about 0.3 e at most, in perchlorates, where our DFT code's match a calculation with all the electrons."}, "notes": ["A Bader charge is not an oxidation state: in a salt it's usually smaller, and in an alloy it also counts how the atoms share the space.", "Our own script averages the atoms' charges, and gives any maximum of the density on a bond between two like atoms of a non-metal or metalloid to those atoms.", "Electrons between the atoms, as in an electride, count as an atom's unless the density has a maximum there.", "The values leave out spin–orbit coupling.", "The remaining notes are on the crystal's structure and ground state.", "r²SCAN puts grey tin, the reference for Sn, about 0.1 eV per atom too far below white tin, the metal (against the real difference in Mehl et al., arXiv:2010.07168). So a metal's formation energy can be about 0.1 eV too high for each Sn atom, as our fit to measured intermetallics also finds, with a wide scatter. That changes its energy above the hull only where elemental Sn is a competing phase."], "values": {"mean_charges_e": {"Pd": -0.83, "Sn": 0.21}, "mean_basin_volumes_Å3": {"Pd": 20.5, "Sn": 25.1}}, "structure": {"origin_choice": 2, "cell": {"a": 6.478, "b": 11.571, "c": 6.442}, "sites": [["Pd", "4a", 0, 0.25, 0.25], ["Sn", "16i", 0.1711, 0.1243, 0.5808]], "relaxed_in": "r²SCAN", "starting_structure": "a measured one from the Crystallography Open Database"}, "ground_state": {"method": "r²SCAN", "program": "our DFT code", "energy_above_hull_meV_per_atom": 55, "magnetic_order": "none"}, "run_times": {"this_property": ["Our DFT code, r²SCAN single point with Bader charges (10 atoms, 448 k-points): 8 s on 16 vCPUs (AMD EPYC)."]}}